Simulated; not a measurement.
{"formula": "La5IrSn2", "space_group": "Pbam", "property": "Bader charges", "method": {"name": "r²SCAN, with Bader's analysis of the density", "program": "our DFT code", "known_error": "In our tests on over 100 crystals, our DFT code's and VASP's mean charges of an element differed by 0.01 e in the median, and by about 0.3 e at most, in perchlorates, where our DFT code's match a calculation with all the electrons."}, "notes": ["Sites are numbered by element in the order of the structure's list, and are given only where an element's atoms differ by 0.05 e or more.", "A Bader charge is not an oxidation state: in a salt it's usually smaller, and in an alloy it also counts how the atoms share the space.", "Our own script averages the atoms' charges, and gives any maximum of the density on a bond between two like atoms of a non-metal or metalloid to those atoms.", "Electrons between the atoms, as in an electride, count as an atom's unless the density has a maximum there.", "The values leave out spin–orbit coupling."], "structure": {"cell": {"a": 8.429, "b": 12.715, "c": 4.825}, "sites": [["La", "2a", 0, 0, 0], ["La", "4g", 0.1286, 0.3027, 0], ["La", "4h", 0.1927, 0.5665, 0.5], ["Ir", "2c", 0, 0.5, 0], ["Sn", "4h", 0.083, 0.8291, 0.5]], "relaxed_in": "r²SCAN", "starting_structure": "a calculated one from the Alexandria database"}, "values": {"mean_charges_e": {"La": 1.22, "Ir": -2.27, "Sn": -1.91}, "charges_of_unlike_sites_e": {"La1": 1.01, "La2": 1.3, "La3": 1.25}, "mean_basin_volumes_Å3": {"La": 26.8, "Ir": 37.2, "Sn": 43.6}}, "ground_state": {"method": "r²SCAN", "program": "our DFT code", "energy_above_hull_meV_per_atom": 0, "magnetic_order": "none"}, "run_times": {"this_property": ["Our DFT code, r²SCAN single point with Bader charges (16 atoms, 160 k-points): 25 s on 16 vCPUs (AMD EPYC)."]}}